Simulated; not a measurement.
{"formula": "NiTe", "space_group": "R3m", "property": "optical response and colour of a metal", "method": {"name": "r²SCAN", "program": "dft", "known_error": "In our tests on 21 metals, its reflectance near 633 nm missed the measured one by 4 percentage points in the median, but by 19 to 28 in copper, TiN and AuAl₂, and in an earlier test by 38 in VN."}, "notes": ["The spectrum is that of independent particles, without local fields or spin–orbit coupling. The free electrons' damping isn't calculated, but taken as 0.1 eV. The transitions between bands are smeared by 0.1 eV, and their lifetimes, which would smooth peaks and dips, are left out.", "A reflectance is a flat surface's at normal incidence, and the colour is that of its mirror reflection in daylight. They and ε are means over polarisations. The film is free-standing and has that mean ε, and the sunlight is AM1.5G. The sphere is far smaller than the wavelength, and a value for a range is a mean over photon energy.", "The lowest plasmon is taken as the first energy at which ε₁ rises through zero with an ε₂ under 2, or under 5 if that zero is sharp. The strongest peak of energy loss can lie far higher. Over 8 eV ε₁ often grazes zero, so the plasmon can be many eV wide, and another zero could have counted. Its energy hasn't been tested against measurement."], "values": {"unscreened_plasma_energy_of_free_electrons_eV": 3.75, "least_unscreened_plasma_energy_over_polarisations_eV": 2.74, "polarisation_of_plasmon_and_onset": "along c", "lowest_plasmon_eV": 18.4, "interband_onset_eV": null, "reflectance_percent": {"450 nm": 46, "550 nm": 57, "633 nm": 62, "650 nm": 63}, "permittivity_at_633_nm": {"ε1": -7.4, "ε2": 19}, "interband_ε2": {"0.5 eV": 66, "0.75 eV": 35, "1 eV": 28, "1.25 eV": 31, "1.5 eV": 25, "2 eV": 18, "3 eV": 9.4, "5 eV": 7.5}, "plasmonic_quality_−ε1/ε2_at_633_nm": 0.39, "colour_CIELAB": {"L*": 80, "a*": -2, "b*": 10, "C*": 10}, "sunlight_absorbed_by_an_opaque_piece_percent": 41, "daylight_through_a_10_nm_film_percent": 28, "width_of_hyperbolic_range_eV": 0.0, "absorption_of_a_small_sphere_in_water_um2_per_um3": {"400 to 700 nm": 21, "700 to 1350 nm": 4.6}, "mean_interband_ε2_from_800_to_2500_nm": 34}, "structure": {"cell": {"a": 10.474, "c": 3.623}, "sites": [["Ni", "9b", 0.0823, 0.9177, 0], ["Te", "9b", 0.2196, 0.7804, 0.1511]], "relaxed_in": "r²SCAN", "starting_structure": "a calculated one from the Open Quantum Materials Database"}, "ground_state": {"method": "r²SCAN", "program": "dft", "energy_above_hull_meV_per_atom": 4, "magnetic_order": "none"}, "notes_on_the_results": {"notes": ["The free electrons' plasma energy is 3.75 eV (2.7 across c and 5.2 along c). The plasmon is given for light polarised along c, where the crystal conducts best. That polarisation's ε₁ first rises through zero at 3.37 eV, but with an ε₂ of 7.1 that is too damped to count as a plasmon. The lowest zero that is sharp, or has little loss, is the plasmon at 18.40 eV.", "For light polarised along c, the ε₂ of the transitions between bands is already over 1 at 0.3 eV, the lowest energy that is looked at, so no onset is given. A clear window, in which it stays under 1 just above the plasmon, is looked for only where the plasmon lies under 5 eV.", "At 633 nm, depending on the polarisation, it reflects 59% across c and 66% along c, a contrast of 6 points by the unrounded values.", "The absorption of a small sphere of it in water has no strong, clear peak between 0.5 and 5 eV, but rises to 61 μm² per μm³ by 5 eV. The sphere's plasmon needs ε₁ near −3.5 and a small ε₂.", "From 5.91 eV to 7.11 eV, ε₁ is negative for one polarisation and positive for another, and that is the widest of several such stretches. But to count as hyperbolic it has to be larger in size than ε₂ in both, and no such range is 0.05 eV wide. Within that stretch it comes nearest at 6.24 eV, where ε is 0.95 + 5.1i across c and −0.91 + 4.5i along c."]}, "run_times": {"this_property": ["r²SCAN single point with independent-particle optics (6 atoms, 686 k-points, 101 bands, k·p interpolation between the k-points): 2.5 min on 4 vCPUs (Intel Xeon)."]}}